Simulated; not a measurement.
{"step": "SiF2* → SiF* + F*", "face": "tetragonal MoSi₂(112)", "about": "Part of a network of reactions for the thermal atomic layer deposition of MoSi2 on itself. The slab was cut from the crystal at rev-vdW-DF2's lattice (a = 3.215, c = 7.867 Å), and is 8.3 Å thick, with its lowest 57% of atoms held and Si outermost. In rev-vdW-DF2 it had the lowest surface energy of 19 endings of 9 low-index faces that aren't polar, each in its smallest cell, at chemical potentials midway between those of the film's equilibria with its two neighbouring solids. In rev-vdW-DF2's tests of this slab with Cl, CO and an adatom, a finer k-mesh than the energies' moved an energy of adsorption by up to 0.02 eV (1.8%), a wider cell (where the site was the same) by 0.03 eV (2.3%), and more held layers by 0.09 eV (7.4%), where the percentages are of those energies' mean size. Its outer atoms shift off their symmetric places, in patterns that lie within 0.02 eV a cell of one another. The film is taken to be this form of the crystal, though it may grow in another, or be amorphous.", "method": "Plane-wave PAW DFT in our DFT code. rev-vdW-DF2 made the structures and vibrations, from starts that learned potentials proposed, and r²SCAN+rVV10, optB88-vdW and RPBE are single points on those structures. optB88-vdW is close kin to rev-vdW-DF2, so their agreement shows little, and RPBE has no dispersion, so it binds large fragments too weakly. A star marks what is adsorbed. Each fragment is alone in its cell on a clean face, where a film that grows is crowded and rough. Energies are electronic, with no zero-point energy unless they say so. The slab is Mo24Si60, with its lowest 48 atoms held, in a cell of 1.24 nm² by 25 Å, with a dipole correction. Its k-mesh is 2×2 shifted for structures and 3×3 for energies, which are extrapolated from a Gaussian smearing of 0.2 eV. Each energy had a search for lower electronic states. rev-vdW-DF2's also tested for a magnet, and the other methods have spin only where it found one. Wavenumbers are with the slab held still, so by the reduced mass the stretch of a bond to one of its atoms is too low, by up to about half where that atom is much the lighter. Reactants and products are each at their lowest found, and apart, from runs that aren't among those timed here. Free molecules and solids were relaxed in rev-vdW-DF2 too, in cells and meshes of their own, and each method has one cutoff for them and the slab. Atoms count as bonded within 1.22 times the sum of their covalent radii plus 0.1 Å, and hollows of different stacking aren't told apart.", "search": "The learned potential PET-MAD began 18 scans and 40 guesses with the bonds half made, and refined the lowest, which it also tried at 24 other places. Another learned potential climbed from 32 copies of the lowest tops. DFT tried 2 of the lowest paths, and a lower one may exist. Moves between sites and conformers are taken to be faster than the step. One calculator jumped between all these structures, which is the likely cause of any warning on its trajectory's energy.", "known_errors": ["Against 15 barriers of small molecules on Ru, Rh, Ir and NiAl, derived from measurements (three are those of functionals that match molecular beams, one of them RPBE), the mean absolute error was 0.41 eV (46% of the mean size) in rev-vdW-DF2, 0.50 (55%) in r²SCAN+rVV10, 0.35 (39%) in optB88-vdW and 0.16 (18%) in RPBE. On average rev-vdW-DF2 put the 7 from the gas 0.56 eV (77%) too low, the 5 splittings on the surface 0.29 eV (31%) too low and the 3 recombinations 0.28 eV (22%) too high. In rev-vdW-DF2, 29 differences between them of over 0.2 eV (0.87 on average) were 58% off, and 86% had the right sign. So rev-vdW-DF2 missed our pass mark (0.2 eV and 25%, with differences under 50% off and 85% right in sign). RPBE met it. Trends between faces are barely tested. No measured case had a halogen, a precursor or a large ligand, or was on Mo or a silicide.", "A random 162 steps were searched again on PET-MAD alone, about three times as hard and from another seed. In rev-vdW-DF2 its top was over 0.1 eV lower (about 14% of a typical barrier) in 24, and that much higher in 11. Only 10 of the lower ones were converged saddles that lead to the products, and those were at most 0.5 eV lower.", "As a test of the program alone, VASP made r²SCAN+rVV10 single points on the same structures for 1099 steps of smaller fragments without spin. Its barriers differed from our DFT code's by a mean 0.004 eV (0.6% of their mean size), and by at most 0.03."], "outcome": "The top is a saddle that was converged on DFT's forces, with a negative curvature along its mode. DFT relaxations from its two sides gave the structures before and after it. Those could stop at 0.05 eV/Å, so either may be a shelf and no true minimum.", "top_above_the_reactants_eV": {"rev-vdW-DF2": 0.62, "r²SCAN+rVV10": 0.65, "optB88-vdW": 0.72, "RPBE": 0.72, "range": "0.10 eV, 15% of their mean size (0.10 eV without RPBE)"}, "top_above_the_free_molecule_eV": {"rev-vdW-DF2": -1.16, "r²SCAN+rVV10": -1.58, "optB88-vdW": -1.05, "RPBE": -0.61, "range": "0.97 eV, 88% of their mean size (0.53 eV without RPBE)", "signs": "agree"}, "reaction_energy_eV": {"rev-vdW-DF2": -0.12, "r²SCAN+rVV10": -0.14, "optB88-vdW": -0.02, "RPBE": -0.19, "range": "0.17 eV, 145% of their mean size (0.12 eV without RPBE)", "signs": "too near zero to tell"}, "rates": {"about": "By transition-state theory, at kT/h over the highest in free energy of the top and the two sides, with no tunnelling, diffusion or count of equivalent paths. Where two fragments meet, a constant is per site, and is to be multiplied by both coverages. The adsorbate's atoms vibrate harmonically on a rigid slab, with imaginary modes and those under 50 cm⁻¹ raised to that, which understates the entropy of what is loosely bound.", "°C": [200, 300, 400], "forward": {"rev-vdW-DF2_zero_point_change_to_the_top_eV": -0.02, "rev-vdW-DF2_prefactor_over_the_top_at_300_°C_per_s": "1.8e+12", "log10_rate_constant_per_s": {"rev-vdW-DF2": [5.9, 7.0, 7.8], "r²SCAN+rVV10": [5.6, 6.7, 7.6], "optB88-vdW": [4.9, 6.2, 7.1], "RPBE": [4.9, 6.2, 7.1], "range": [1.0, 0.8, 0.7], "range_without_RPBE": [1.0, 0.8, 0.7]}}, "backward": {"rev-vdW-DF2_zero_point_change_to_the_top_eV": 0.0, "rev-vdW-DF2_prefactor_over_the_top_at_300_°C_per_s": "1.7e+12", "log10_rate_constant_per_s": {"rev-vdW-DF2": [4.3, 5.7, 6.7], "r²SCAN+rVV10": [3.8, 5.3, 6.3], "optB88-vdW": [4.4, 5.7, 6.7], "RPBE": [2.6, 4.3, 5.5], "range": [1.8, 1.4, 1.2], "range_without_RPBE": [0.6, 0.4, 0.4]}}, "from_the_gas": {"about": "Of an ideal gas that is trapped at every collision, and then either leaves or takes this step, on 15 sites a nm².", "collisions_per_site_and_s_at_10_Pa": [9900.0, 9000.0, 8300.0], "log10_chance_per_collision": {"rev-vdW-DF2": [0.0, 0.0, 0.0], "r²SCAN+rVV10": [0.0, 0.0, 0.0], "optB88-vdW": [0.0, 0.0, 0.0], "RPBE": [0.0, -0.3, -0.6], "range": [0.0, 0.3, 0.6], "range_without_RPBE": [0.0, 0.0, 0.0]}}}, "in_rev-vdW-DF2": {"apart": {"SiF2*": "Si to 1 Mo and 1 Si", "F*": "F to 1 Si", "SiF*": "Si to 1 Mo and 4 Si"}, "along_the_path": {"before": {"eV_against_the_top_on_the_structures_mesh": -0.04, "parting_Si2–F3_Å": 1.66, "bonded": "Si to 1 Mo and 3 Si"}, "top": {"eV_against_the_top_on_the_structures_mesh": 0.0, "parting_Si2–F3_Å": 1.75, "bonded": "Si to 1 Mo and 4 Si; F to 1 Si"}, "after": {"eV_against_the_top_on_the_structures_mesh": -0.79, "parting_Si2–F3_Å": 3.19, "bonded": "Si to 2 Mo and 4 Si; F to 1 Si"}}, "at_the_top": {"bonds_to_the_slab_Å": {"Si2–Si(s)": [2.52, 2.54, 2.59, 2.85], "Si2–Mo(s)": [2.61], "F3–Si(s)": [2.15]}, "own_bonds_Å": {"F1–Si2": 1.62, "Si2–F3": 1.75}, "bader_charge_e": -0.39, "bader_charges_e": {"F1": -0.86, "Si2": 1.34, "F3": -0.86}, "work_function_eV": {"clean": 4.58, "with_it": 4.79}, "d_band_centre_of_the_bonded_atoms_when_clean_eV": -0.28, "largest_move_of_a_slab_atom_Å": 0.96, "wavenumbers_cm-1": "55i 113 140 158 192 261 337 553 812", "structure_Å": "F1 0.00 0.00 1.90; Si2 -1.01 0.29 0.67; F3 -2.39 0.60 1.70; Si(s) -0.29 -0.21 -1.77; Mo(s) -1.10 2.21 -1.10; Si(s) 1.34 1.42 -0.48; Si(s) -1.99 -1.76 -0.43; Si(s) -3.21 1.23 -0.18"}}, "notes": ["No barrier was sought between the gas and its adsorbed state."], "doubts": ["Some of these results are doubtful; see the notes after them."], "notes_on_the_results": {"doubts": ["SiF* moves distant atoms of the slab by up to 0.43 Å, so its energy may include a change of the face itself.", "The top moves distant atoms of the slab by up to 0.51 Å, so its energy may include a change of the face itself."]}, "run_times": ["a search for a fragment's poses with the learned potential PET-MAD (87 atoms): 480 s on 16 vCPUs (AMD EPYC).", "a search for a step's saddles with the learned potential PET-MAD (87 atoms): 548 s on 16 vCPUs (AMD EPYC).", "rev-vdW-DF2 search for a saddle and its ends in our DFT code, with the learned potential PET-MAD choosing the steps (87 atoms): 631 s on 16 vCPUs (AMD EPYC).", "rev-vdW-DF2 relaxation of a slab in our DFT code (84 atoms): 23 s on 16 vCPUs (AMD EPYC).", "rev-vdW-DF2 single point on a slab in our DFT code, with a search for lower electronic states, 3 runs (84 to 87 atoms): 16 to 220 s each on 16 vCPUs (AMD EPYC).", "r²SCAN+rVV10 single point on a slab in our DFT code, with a search for lower electronic states, 2 runs (84 to 87 atoms): 92 to 147 s each on 16 vCPUs (AMD EPYC).", "optB88-vdW single point on a slab in our DFT code, with a search for lower electronic states, 2 runs (84 to 87 atoms): 29 to 50 s each on 16 vCPUs (AMD EPYC).", "RPBE single point on a slab in our DFT code, with a search for lower electronic states, 2 runs (84 to 87 atoms): 28 to 41 s each on 16 vCPUs (AMD EPYC).", "searches for saddles and their ends with a learned potential, and not DFT (87 atoms): 23 s on one shared H100.", "rev-vdW-DF2 force constants of an adsorbate by finite differences in our DFT code (87 atoms): 230 s on 16 vCPUs (AMD EPYC)."]}